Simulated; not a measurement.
{"formula": "C12H12N4O7", "space_group": "P2_1", "property": "orbital make-up of the electronic states", "method": {"name": "r²SCAN+rVV10, with Löwdin's projections of the states", "program": "our DFT code", "known_error": "In our tests on 61 crystals, our DFT code and VASP agreed within 0.05 eV on a centre and 1 point on a share nine times in ten, but another choice of orbitals often changes a share by 10 to 60% of itself, and typically moves a centre by 0.1 eV, or by 0.3 for an early metal's d and 0.7 for a metal's p."}, "notes": ["Our DFT code projects the states on free atoms' orbitals, made orthogonal by Löwdin's method, and our own script averages over energy, so counts and shares are approximate.", "A shell's centre is the mean energy of the middle 80% of its filled states, over all its element's atoms, and its marks are the means around their 10% and 90% points. Its count includes its share of the bonds, so a formally empty shell has one too.", "What a shell has below the lowest energy that is counted, as in the 2s bands of N, O and F, is left out, so its count can be short.", "Energies are from the valence-band top, and states are counted down to −12 eV. A shell may have gaps between its marks, so its centre is a mean and needn't be a level. Weight in a distant band can pull a mark far out, and the centre too.", "The shares of the highest filled and the lowest empty state are means over any states that are degenerate with them. Those within 0.3 eV can differ, since a flatter band nearby can outweigh that state.", "The rest of the states lies in shells that aren't named, such as most elements' outer s, or in no orbital, as between the atoms.", "The remaining notes are on the crystal's structure and ground state.", "In a crystal of molecules, the gap in r²SCAN+rVV10 was typically 35 to 45% narrower than by G₀W₀ in our tests."], "caution": "The crystal's structure or ground state is in some doubt; see the notes after the results.", "values": {"filled_shells": {"C 2p": {"electrons_per_atom": 2.6, "centre_eV": -4.95, "lower_mark_eV": -9.0, "upper_mark_eV": -1.2}, "H 1s": {"electrons_per_atom": 0.6, "centre_eV": -5.72, "lower_mark_eV": -9.8, "upper_mark_eV": -3.3}, "O 2p": {"electrons_per_atom": 4.5, "centre_eV": -3.68, "lower_mark_eV": -8.5, "upper_mark_eV": -1.1}, "N 2p": {"electrons_per_atom": 2.6, "centre_eV": -6.96, "lower_mark_eV": -9.9, "upper_mark_eV": -1.6}}, "shares_within_0.3_eV_of_the_valence_band_top_percent": {"C 2p": 59, "O 2p": 37, "N 2p": 2, "the rest": 1}, "shares_within_0.3_eV_of_the_conduction_band_bottom_percent": {"O 2p": 43, "C 2p": 29, "N 2p": 26, "the rest": 3}, "shares_of_the_highest_filled_state_percent": {"C 2p": 60, "O 2p": 36, "N 2p": 2, "the rest": 1}, "shares_of_the_lowest_empty_state_percent": {"O 2p": 45, "N 2p": 29, "C 2p": 22, "H 1s": 1, "the rest": 3}}, "structure": {"cell": {"a": 7.54, "b": 6.126, "c": 13.946, "beta": 92.6}, "sites": [["C", "2a", 0.0309, 0, 0.1874], ["C", "2a", 0.0329, 0.8957, 0.2801], ["C", "2a", 0.1109, 0.1993, 0.1722], ["C", "2a", 0.1321, 0.012, 0.3554], ["C", "2a", 0.1571, 0.9149, 0.4519], ["C", "2a", 0.1955, 0.3056, 0.249], ["C", "2a", 0.2073, 0.2125, 0.3401], ["C", "2a", 0.3652, 0.761, 0.8394], ["C", "2a", 0.3624, 0.6184, 0.6916], ["C", "2a", 0.3866, 0.8072, 0.9437], ["C", "2a", 0.3809, 0.4861, 0.6037], ["C", "2a", 0.4171, 0.5799, 0.7868], ["H", "2a", -0.0156, 0.1853, 0.5983], ["H", "2a", 0.1048, 0.2719, 0.1013], ["H", "2a", 0.2191, 0.0441, 0.7882], ["H", "2a", 0.2483, 0.9025, 0.6263], ["H", "2a", 0.2771, 0.296, 0.3989], ["H", "2a", 0.3284, 0.6766, 0.9852], ["H", "2a", 0.2516, 0.4294, 0.5757], ["H", "2a", 0.3225, 0.9599, 0.9619], ["H", "2a", 0.4402, 0.5813, 0.5472], ["H", "2a", 0.4868, 0.4374, 0.814], ["H", "2a", 0.5277, 0.8164, 0.9653], ["H", "2a", 0.4635, 0.3446, 0.62], ["O", "2a", 0.0149, 0.4648, 0.9755], ["O", "2a", 0.0403, 0.2138, 0.7033], ["O", "2a", 0.0801, 0.7256, 0.4656], ["O", "2a", 0.1661, 0.2546, 0.8856], ["O", "2a", 0.2456, 1.0046, 0.5168], ["O", "2a", 0.272, 0.593, 0.1529], ["O", "2a", 0.3634, 0.5965, 0.3025], ["N", "2a", 0.0544, 0.3987, 0.8961], ["N", "2a", 0.2847, 0.9001, 0.777], ["N", "2a", 0.2802, 0.8127, 0.6885], ["N", "2a", 0.2817, 0.5111, 0.2337]], "relaxed_in": "r²SCAN+rVV10", "starting_structure": "a measured one from the Crystallography Open Database"}, "ground_state": {"method": "r²SCAN+rVV10", "program": "our DFT code", "energy_above_hull_meV_per_atom": 376, "magnetic_order": "none"}, "notes_on_the_results": {"notes": ["The remaining notes are on the crystal's structure and ground state.", "Its volume ends 8% smaller and its cell's a ends 7% shorter than in the measured structure from which it began. The calculation leaves out thermal and zero-point expansion."]}, "run_times": {"this_property": ["Our DFT code, r²SCAN+rVV10 single point with density of states (70 atoms, 48 k-points, 288-point k-mesh for the density of states): 3.3 min on 16 vCPUs (AMD EPYC)."]}}